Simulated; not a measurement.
{"film": "Mo3Si", "face": "Mo₃Si(110)", "precursor": "MoO2Br2", "co_reactants": ["SiCl4", "H2"], "about": "A calculated cycle of thermal atomic layer deposition (ALD), in growth on one face of the film itself, so it says nothing of nucleation on another material. Its values are calculated, and use a measurement only where they say so. The precursor and the process may never have been tried, and volatility wasn't calculated. * marks an adsorbed species, (g) a gas and (s) a solid. Formulas show which atoms are joined, and no multiple bonds.", "caveat": "In rev-vdW-DF2's tests of this slab with Cl, CO and an adatom, a finer k-mesh than the energies' moved an energy of adsorption by up to 0.008 eV (0.5%), a wider cell (where the site was the same) by 0.005 eV (0.3%), and more held layers by 0.05 eV (3.1%), where the percentages are of those energies' mean size.", "series": ["Thermal ALD on Mo₃Si(110) with SiCl4 and then H2, in which the metal's precursor changes", "Thermal ALD on Mo₃Si(110) from MoO2Br2, in which the co-reactant changes", "Thermal ALD from MoO2Br2 and SiCl4 and then H2, in which the film or its face changes"], "conditions": "MoO2Br2 at 10 Pa for 2 s, then SiCl4 at 100 Pa for 10 s, then H2 at 100 Pa for 10 s, each followed by 5 s in vacuum.", "method": {"slab": "The slab was cut from the crystal at rev-vdW-DF2's lattice (a = 4.891 Å), and is 6.7 Å thick, with its lowest 44% of atoms held and Si outermost. In rev-vdW-DF2 it had the lowest surface energy of 15 endings of 5 low-index faces that aren't polar, each in its smallest cell, at chemical potentials midway between those of the film's equilibria with its two neighbouring solids.", "dft": "Plane-wave PAW DFT in our DFT code. Each adsorbed fragment and each step was calculated alone on a slab about 11 to 14 Å wide. Learned potentials proposed poses and paths, and rev-vdW-DF2 gave the structures and the adsorbates' harmonic vibrations. r²SCAN+rVV10, optB88-vdW and RPBE are single points on those. optB88-vdW is close kin to rev-vdW-DF2, so their agreement shows little. RPBE has no dispersion, and can leave a molecule unbound on those structures, which acts as a false barrier to its landing, so its kinetics means little for bulky precursors.", "network": "The steps were listed by rule: the loss of each ligand, the scissions of small fragments, chosen transfers of H and of ligands, and the ways to volatile products. A step outside that list may be faster. A metal complex or silane that any of our cycles doses is taken only in the pose in which it lands, even where a step makes it on the face. Some have a form that is lower by 0.2 to about 2 eV, so such a step can be far too slow.", "rates": "Harmonic transition-state theory, on the adsorbates' own modes less a saddle's lowest, with those under 50 cm⁻¹ raised to that, and ideal gases with their full entropy. There's no tunnelling, and equivalent paths count once. Diffusion and a molecule's landing in its adsorbed state are assumed to have no barrier. An atom joins or leaves a solid, with no barrier, as a bare adatom. On a flat face a lone one usually lies well above the solid, so the last ligand may leave more easily at a real step or island. A metal atom can also do so with one of the face's O, as at a kink, and in a further run with one halogen. Either can give etching, which may or may not be real. Where DFT's layers of a compound film's own elements, or of Al or Zn, gather into islands, atoms also pass straight between those and the solids, which can speed etching as well as growth, though a step's values are a lone adatom's. Other atoms first have to leave theirs.", "simulation": "Our own mean-field rate equations, with 15 sites a nm² and nothing fitted to measurements, ran from the clean face for up to 100 cycles. Residues can go on building up for thousands, so even a growth that isn't marked as still changing may later fall, or stop. By-products never return, one with a metal, Si or B but no C or H leaves no faster than its vapour pressure in that functional allows (where it isn't also a reactant, and the calculated solids and 100 Pa of O2 can make it up; RPBE's is often many powers of ten above the others', and can give false etching), and the face keeps its structure. In a cycle, residues stay on top and block the face, and a solid that their chemical potentials favour is only noted. The precursor was also run by itself, on the steps that all its cycles on this face share, and once more with its metal's carbides, nitrides, oxides and phosphides free to grow and one atomic layer of the film within reach. Any carbon of its own can also become graphite, with no barrier, in a third such run, and in no other. In those three its own O, and its N except on a nitride, are crowded as its other fragments are. No other solid has a surface of its own, so the model can miss the growth of an oxide that ends a real window. The cycles ended sooner only where they repeated exactly, or were very slow to integrate. Any others are marked as still changing if their deposit varied by over 5% plus 0.005 atoms a nm² in the last 30, unless they swing. A swing's mean can depend on the time steps. The metal and each calculated compound of the film's two elements can grow, with no barrier to nucleation or to mixing, though a bare metal atom reaches a compound only through its pure solid, and one atomic layer of the earlier film can react in each cycle, or in the whole of a reactant's run by itself. Many windows rest on that depth. Si or B that nothing takes up stays adsorbed, so its dose limits itself by assumption. Bare foreign adatoms that are under 1e-20 a site name no solid, unless the face also holds islands of them, or bare carbon chains.", "crowding": "A fragment's binding weakens as in DFT's layers of it, or of one with the same two or more atoms other than H, and steeply beyond the densest, which a small cell can make too sharp for a large ligand. Any other, and NH3, is raised by the layer's spreading pressure times its van der Waals footprint, and if it's volatile by at most its binding. Any attraction in DFT's layers is left out, unless single atoms gather into islands. A gas with a calculated vapour pressure counts as volatile above 1e-4 Pa, a sharp switch that can itself start or stop the growth. Only this cycle's own layers lend their curves, so another cycle on this face may crowd the same fragment differently. A molecule that may lie on top of the layer takes almost no room, so one that evaporates slowly can pile up past a layer. A metal complex's saddle is raised as its reactants are, and any other by the mean of its two sides. There are no hydrogen bonds between unlike species, so NH3 and H2O are hindered too much. In 5678 of our rev-vdW-DF2 calculations of a fragment or a saddle in a layer of another, made after this rule was chosen, the mean rise was 0.52 eV, and 0.80 eV by this rule, whose mean error was 0.50 eV (77% of the rises' mean size). 40% of those layers were of O, CO, Cl or F, and 75% on pure metals. A full layer can jam, since a step's products need their whole size in it, which can give a false lack of growth. Growth can be very sensitive to those sizes: making one residue 7% smaller cut one cycle's a hundredfold, and giving fragments that differ only in H their own sizes, in place of one, moved some onsets by over 200 K, in several functionals alike. The model also assumes that H crowds only H, that bare metal atoms crowd only each other, that a co-reactant's own O, N, halogen, Si, B, Al or Zn species crowd only each other (but for O beside a halide or oxide precursor), and that all the rest crowd each other. In DFT's layers those groups do crowd each other. The assumption stands in for a real layer's defects and for reactions on top of it, so the groups' amounts can add up to more than a real face holds. One further run has a single group."}, "checks_against_measurements": ["This model missed our pass mark against published processes (70% of each outcome right, and temperatures within 50 K, better than guessing their median and 75% in order). So did an earlier version, whose cases guided its changes. It ran at its own doses, on flat faces, and is fitted to no case, but wasn't built blind to any. Growth counted, self-limited or not, at any temperature that the paper tried, unless one foreign solid stayed favoured. The figures are rev-vdW-DF2's. Its new cases are too few for a pass. Of 6 processes that grew the metal, it grew it in 3, but all of those are just old cases with one more dose. In 6 that grew an oxide or a nitride, it grew no metal, but nothing else either. For 7 precursors, its temperatures of decomposition were a mean 219 K from the published ones (42% of the absolute temperature; +162 K with its sign), or 120 K (23%; +40 K) if their carbon can become graphite, against 85 K for guessing their median. Many of the published ones are only upper bounds, and one is disputed. On the old cases, which are no test of the changes, it grew the metal in 19 of the 24 that did (RPBE in 4, and rev-vdW-DF2 in 2 if every adsorbate crowds every other), and wrongly in 3 of the 11 that didn't. It was off by 78 K (16%; +58 K) in 18 lowest reported temperatures of growth, against 47 K for guessing, and by 267 K (50%; +255 K) in 8 of decomposition, or 126 K (24%; +37 K) with graphite, against 86 K. Temperatures outside 50 to 650 °C count as those ends, and without graphite 9 of the 15 precursors didn't decompose below 650 °C. Most of the processes that grew the metal burn the ligands of Ru, Rh or Ir, and none confirms the model's growth from a chloride, or of a silicide or an aluminide.", "Against the tabulated enthalpies of 26 whole reactions of 12 precursors (halides, carbonyls and RuO₄), for each molecule of precursor, the mean absolute error was 1.57 eV (47% of the mean size) in rev-vdW-DF2, 1.59 (47%) in r²SCAN+rVV10, 1.94 (57%) in optB88-vdW and 1.76 (52%) in RPBE. Every one was too far uphill in every method, so the methods' spread doesn't show this error. VASP repeated three of them in all but RPBE, and was a further 0.05 to 0.36 eV uphill (2% to 13% of the error). In rev-vdW-DF2, 93 differences between them of over 0.3 eV (5.1 on average) were 15% off, and 95% had the right sign. So rev-vdW-DF2 missed our pass mark (0.5 eV and 15%). For 3 that burn two precursors' ligands, the mean absolute error was 5.53 eV (8.9% of the mean size) in rev-vdW-DF2, 4.46 (7.1%) in r²SCAN+rVV10, 5.67 (9.1%) in optB88-vdW and 4.88 (7.8%) in RPBE. So rev-vdW-DF2 missed our pass mark (the same).", "Against 15 barriers of small molecules on Ru, Rh, Ir and NiAl, derived from measurements (three are those of functionals that match molecular beams, one of them RPBE), the mean absolute error was 0.41 eV (46% of the mean size) in rev-vdW-DF2, 0.50 (55%) in r²SCAN+rVV10, 0.35 (39%) in optB88-vdW and 0.16 (18%) in RPBE. On average rev-vdW-DF2 put the 7 from the gas 0.56 eV (77%) too low, the 5 splittings on the surface 0.29 eV (31%) too low and the 3 recombinations 0.28 eV (22%) too high. In rev-vdW-DF2, 29 differences between them of over 0.2 eV (0.87 on average) were 58% off, and 86% had the right sign. So rev-vdW-DF2 missed our pass mark (0.2 eV and 25%, with differences under 50% off and 85% right in sign). RPBE met it. Trends between faces are barely tested. No measured case had a halogen, a precursor or a large ligand, or was on Mo or a silicide.", "Against 9 binding energies of H, O and small molecules on Ru, Rh and Ir, derived from measurements, the mean absolute error was 0.33 eV (29% of the mean size) in rev-vdW-DF2, 0.49 (43%) in r²SCAN+rVV10, 0.33 (29%) in optB88-vdW and 0.29 (25%) in RPBE. In rev-vdW-DF2, all of them were too strong. RPBE's error is mostly that of NH₃ and two alkanes, which it binds too weakly or not at all. In rev-vdW-DF2, 7 differences between them of over 0.2 eV (0.61 on average) were 25% off, and 100% had the right sign. So rev-vdW-DF2 missed our pass mark (0.2 eV and 25%, with differences under 50% off and 85% right in sign). Trends between faces are barely tested. No measured case had a halogen, a precursor or a large ligand, or was on Mo or a compound."], "this_network": {"fragments": 77, "steps": {"with a saddle": 115, "with no saddle on their lowest proposed path": 6, "with an estimated top": 3, "dropped, since a fragment of theirs falls apart by itself": 2, "left out for want of a value": 1}, "layers": 10, "left_out": ["SiBr* + H* → HBr* + Si*"]}, "how_steps_are_given": "Each functional's list is the reaction energy and the barrier (electronic, in eV), and log10 of the rate constant per second at 200, 300 and 400 °C. All are for the bare face, and count from reactants that lie apart, so crowding changes them. A rate is the constant times each reactant's coverage, and a landing's is for one site at its dose's pressure. The bonds and the prefactor are rev-vdW-DF2's, and the prefactor goes with the electronic barrier at 300 °C. The lists of fastest steps rank only scissions, chosen transfers and desorption, and not additions or most other reverse steps, which may be faster.", "cycle": {"simulation": "rev-vdW-DF2's at 325 °C", "outcome": "self-limited growth, off the film's composition, with solid SiO2 favoured; a dose converts or removes nearly all of the main solid within reach, so the amounts may depend on that assumed depth", "its last cycle's balance for each Mo atom, to two figures, without traces but with side reactions, which an endless supply of gas can make huge": "1.6 MoO2Br2(g) + 1.7 SiCl4(g) + 4.4 H2(g) → 0.2 Mo5Si3(s) + 0.35 MoOBr3(g) + 0.29 MoO2Cl2(g) + 0.24 SiBr3Cl(g) + 0.68 SiBr2Cl2(g) + 0.095 SiBrCl3(g) + 4.2 HCl(g) + 2.4 H2O(g)", "doubt": "For its gases to leave at 325 °C, the model's crowding has to weaken their binding: MoOBr3's by at least 1.1 eV. On a real face they may stay, or react in another way.", "route": "One closed route along that cycle's net flows, for one unit of Mo5Si3. Others run beside it, so its net reaction needn't be the balance.", "net": {"reaction": "5 MoO2Br2(g) + 8 SiCl4(g) + 21 H2(g) → Mo5Si3(s) + 5 SiBr2Cl2(g) + 22 HCl(g) + 10 H2O(g)", "electronic energy, and free energy at 200, 300 and 400 °C with each gas at 1 bar, in eV": {"rev-vdW-DF2": [9.43, 7.75, 7.0, 6.3], "r²SCAN+rVV10": [8.98, 7.3, 6.55, 5.85], "optB88-vdW": [12.12, 10.44, 9.7, 9.0], "RPBE": [9.89, 8.21, 7.47, 6.76]}, "agreement": "The functionals agree on the sign at 300 °C, where they differ by up to 3.15 eV, or 41% of its mean size.", "by_other_methods": {"about": "Enthalpy at 298 K, partly from measurement. The gases and the solid's free atoms are in each method, in Gaussians, with rev-vdW-DF2's vibrations. The atoms condense by their elements' measured enthalpies of sublimation (CRC Handbook, 2000), and a compound forms from its elements in rev-vdW-DF2. It has no spin–orbit coupling, whose lowering of a heavy atom would put deposition further downhill. No rate or simulation uses it. Against the tabulated enthalpies of 12 reductions of gaseous halides and oxides by H₂, the mean absolute error was 0.46 eV (20% of the mean size) in ωB97M-V, 0.55 (23%) in ωB97M(2) and 0.35 (15%) in CCSD(T). So ωB97M-V missed our pass mark (0.5 eV and 15%). On the 26 reactions by which the slabs' methods were checked, the mean absolute error was 0.72 eV (21% of the mean size) in ωB97M-V, 0.85 (25%) in ωB97M(2) and 0.32 (9.4%) in CCSD(T). On the 3 that burn ligands, the mean absolute error was 1.68 eV (2.7% of the mean size) in ωB97M-V, 1.68 (2.7%) in ωB97M(2) and 0.32 (2.1%) in CCSD(T) (on the 1 that gave a value). No scored case had Rh or Ir.", "enthalpy_at_25_°C_eV": {"CCSD(T)": 3.48, "ωB97M-V": 1.13, "ωB97M(2)": 6.15}}}, "doses": [{"dose": "MoO2Br2", "sum": "45/8 Mo5Si3(s) + 15/2 MoO2Br2(g) → 95/8 Mo3Si(s) + 5 SiBr3* + 15 O*", "steps": [{"step": "MoO2Br2(g) → MoO2Br2*", "times": "15/2", "rev-vdW-DF2": [-3.38, 0.0, 3.7, 3.6, 3.6], "r²SCAN+rVV10": [-3.62, 0.0, 3.7, 3.6, 3.6], "optB88-vdW": [-3.34, 0.0, 3.7, 3.6, 3.6], "RPBE": [-1.33, 0.0, 3.7, 3.6, 3.6]}, {"step": "MoO2Br2* → MoO2Br* + Br*", "times": "15/2", "rev-vdW-DF2": [0.05, 0.5, 8.0, 8.9, 9.5], "r²SCAN+rVV10": [0.08, 0.57, 7.2, 8.3, 9.0], "optB88-vdW": [0.06, 0.48, 8.2, 9.0, 9.7], "RPBE": [-0.27, 0.26, 10.5, 10.9, 11.3], "bonds_at_the_saddle": "Mo–Br 4.01 Å", "log10_prefactor": 13.3}, {"step": "MoO2Br* → MoO2* + Br*", "times": "15/2", "rev-vdW-DF2": [-0.12, 5.0, 6.4, 7.4], "r²SCAN+rVV10": [-0.05, 0.87, 3.9, 5.5, 6.6], "optB88-vdW": [-0.12, 0.75, 5.1, 6.5, 7.5], "RPBE": [-0.31, 0.6, 6.7, 7.8, 8.6], "bonds_at_the_saddle": "Mo–Br 3.27 Å", "log10_prefactor": 13.1}, {"step": "MoO2* → MoO* + O*", "times": "15/2", "rev-vdW-DF2": [0.81, 1.22, 0.1, 2.4, 3.9], "r²SCAN+rVV10": [0.9, 1.28, -0.5, 1.9, 3.5], "optB88-vdW": [0.82, 1.21, 0.2, 2.4, 4.0], "RPBE": [0.94, 1.32, -1.0, 1.4, 3.1], "bonds_at_the_saddle": "Mo–O 2.89 Å", "log10_prefactor": 13.1}, {"step": "MoO* → Mo(s) + O*, as at a kink, with no saddle by assumption", "times": "15/2", "reaction_energy_eV": {"rev-vdW-DF2": -0.57, "r²SCAN+rVV10": -0.6, "optB88-vdW": -0.57, "RPBE": -0.37}}, {"step": "SiBr2* + Br* → SiBr3*", "times": "5", "rev-vdW-DF2": [-0.01, 0.18, 10.7, 11.1, 11.3], "r²SCAN+rVV10": [0.02, 0.25, 10.0, 10.5, 10.8], "optB88-vdW": [-0.04, 0.16, 10.9, 11.2, 11.4], "RPBE": [0.02, 0.25, 10.0, 10.5, 10.8], "bonds_at_the_saddle": "Si–Br 3.12 Å", "log10_prefactor": 12.6}, {"step": "3/4 Mo5Si3(s) → 5/4 Mo3Si(s) + Si*", "times": "19/2", "reaction_energy_eV": {"rev-vdW-DF2": 0.36, "r²SCAN+rVV10": 0.43, "optB88-vdW": 0.37, "RPBE": 0.46}}, {"step": "5/3 Mo(s) + Si* → 1/3 Mo5Si3(s)", "times": "9/2", "reaction_energy_eV": {"rev-vdW-DF2": -0.64, "optB88-vdW": -0.61, "RPBE": -0.73}}, {"step": "Br* + Si* → SiBr*", "times": "5", "rev-vdW-DF2": [0.27, 0.46, 7.4, 8.3, 8.9], "r²SCAN+rVV10": [0.21, 0.51, 6.9, 7.9, 8.5], "optB88-vdW": [0.2, 0.42, 7.8, 8.6, 9.2], "RPBE": [-0.01, 0.41, 7.9, 8.7, 9.2], "bonds_at_the_saddle": "Si–Br 2.46 Å", "log10_prefactor": 12.3}, {"step": "SiBr* + Br* → SiBr2*", "times": "5", "rev-vdW-DF2": [0.09, 0.34, 9.1, 9.7, 10.2], "r²SCAN+rVV10": [0.12, 0.45, 7.9, 8.8, 9.4], "optB88-vdW": [0.05, 0.31, 9.5, 10.0, 10.4], "RPBE": [0.13, 0.42, 8.2, 9.0, 9.6], "bonds_at_the_saddle": "Br–Si 2.94 Å", "log10_prefactor": 12.7}]}, {"dose": "SiCl4", "sum": "95/8 Mo3Si(s) + 8 SiCl4(g) + 5 SiBr3* + 5 O* → 53/8 Mo5Si3(s) + 5/2 MoO2Br2(g) + 5 SiBr2Cl2(g) + 22 Cl*", "steps": [{"step": "SiCl4(g) → SiCl4*", "times": "8", "rev-vdW-DF2": [-0.43, 0.0, 4.8, 4.8, 4.7], "r²SCAN+rVV10": [-0.47, 0.0, 4.8, 4.8, 4.7], "optB88-vdW": [-0.54, 0.0, 4.8, 4.8, 4.7], "RPBE": [0.3, 0.3, -1.7, -0.9, -0.3]}, {"step": "SiCl4* → SiCl3* + Cl*", "times": "8", "note": "Its top is the highest of several saddles.", "rev-vdW-DF2": [-1.21, 0.26, 9.4, 9.9, 10.2], "r²SCAN+rVV10": [-1.04, 0.35, 8.4, 9.1, 9.5], "optB88-vdW": [-1.14, 0.33, 8.7, 9.3, 9.7], "RPBE": [-0.78, 0.62, 5.5, 6.7, 7.5], "bonds_at_the_saddle": "Si–Cl 2.14 Å", "log10_prefactor": 12.2}, {"step": "SiBr3* → SiBr2* + Br*", "times": "5", "rev-vdW-DF2": [0.01, 0.19, 10.7, 11.0, 11.3], "r²SCAN+rVV10": [-0.02, 0.22, 10.3, 10.8, 11.1], "optB88-vdW": [0.04, 0.2, 10.6, 11.0, 11.2], "RPBE": [-0.02, 0.22, 10.4, 10.8, 11.1], "bonds_at_the_saddle": "Si–Br 3.12 Å", "log10_prefactor": 12.7}, {"step": "SiCl3* → SiCl2* + Cl*", "times": "8", "rev-vdW-DF2": [0.09, 0.33, 9.5, 10.1, 10.6], "r²SCAN+rVV10": [0.09, 0.42, 8.7, 9.4, 10.0], "optB88-vdW": [0.14, 0.35, 9.3, 10.0, 10.4], "RPBE": [0.15, 0.45, 8.3, 9.2, 9.7], "bonds_at_the_saddle": "Si–Cl 3.01 Å", "log10_prefactor": 13.1}, {"step": "SiCl2* → SiCl* + Cl*", "times": "8", "rev-vdW-DF2": [0.01, 0.42, 8.3, 9.1, 9.6], "r²SCAN+rVV10": [-0.02, 0.46, 7.8, 8.7, 9.3], "optB88-vdW": [0.05, 0.44, 8.1, 8.9, 9.5], "RPBE": [-0.03, 0.31, 9.5, 10.0, 10.4], "bonds_at_the_saddle": "Cl–Si 2.25 Å", "log10_prefactor": 12.7}, {"step": "SiCl* → Cl* + Si*", "times": "8", "rev-vdW-DF2": [-0.14, 0.24, 10.0, 10.4, 10.7], "r²SCAN+rVV10": [-0.07, 0.36, 8.7, 9.3, 9.8], "optB88-vdW": [-0.07, 0.27, 9.6, 10.1, 10.5], "RPBE": [0.12, 0.39, 8.4, 9.1, 9.6], "bonds_at_the_saddle": "Si–Cl 2.30 Å", "log10_prefactor": 12.5}, {"step": "SiBr2* + Cl* → SiBr2Cl*", "times": "5", "rev-vdW-DF2": [-0.18, 0.25, 10.2, 10.7, 11.0], "r²SCAN+rVV10": [-0.15, 0.34, 9.3, 9.9, 10.3], "optB88-vdW": [-0.2, 0.21, 10.6, 11.0, 11.2], "RPBE": [-0.14, 0.3, 9.7, 10.2, 10.6], "bonds_at_the_saddle": "Cl–Si 3.07 Å", "log10_prefactor": 12.8}, {"step": "SiBr2Cl* + Cl* → SiBr2Cl2*", "times": "5", "note": "Its top is the highest of several saddles.", "rev-vdW-DF2": [1.4, 1.52, -3.9, -1.0, 1.0], "r²SCAN+rVV10": [1.22, 1.46, -3.2, -0.5, 1.4], "optB88-vdW": [1.34, 1.5, -3.6, -0.8, 1.2], "RPBE": [1.09, 1.35, -2.1, 0.4, 2.2], "bonds_at_the_saddle": "Si–Cl 2.07 Å", "log10_prefactor": 12.4}, {"step": "SiBr2Cl2* → SiBr2Cl2(g)", "times": "5", "rev-vdW-DF2": [0.59, 0.59, 11.2, 12.1, 12.7], "r²SCAN+rVV10": [0.62, 0.62, 10.9, 11.9, 12.5], "optB88-vdW": [0.66, 0.66, 10.5, 11.5, 12.2], "RPBE": [-0.41, 0.0, 13.0, 13.1, 13.1], "log10_prefactor": 17.3}, {"step": "5/4 Mo3Si(s) + Si* → 3/4 Mo5Si3(s)", "times": "19/2", "reaction_energy_eV": {"rev-vdW-DF2": -0.36, "r²SCAN+rVV10": -0.43, "optB88-vdW": -0.37, "RPBE": -0.46}}, {"step": "1/3 Mo5Si3(s) → 5/3 Mo(s) + Si*", "times": "3/2", "reaction_energy_eV": {"rev-vdW-DF2": 0.64, "optB88-vdW": 0.61, "RPBE": 0.73}}, {"step": "Mo(s) → Mo*", "times": "5/2", "reaction_energy_eV": {"rev-vdW-DF2": 1.19, "r²SCAN+rVV10": 1.27, "optB88-vdW": 1.19, "RPBE": 1.09}}, {"step": "Mo* + Cl* → MoCl*", "times": "5/2", "rev-vdW-DF2": [-0.91, 0.07, 11.9, 12.0, 12.1], "r²SCAN+rVV10": [-1.0, 0.11, 11.5, 11.6, 11.8], "optB88-vdW": [-0.93, 0.05, 12.1, 12.1, 12.2], "RPBE": [-1.07, 0.09, 11.6, 11.8, 11.9], "bonds_at_the_saddle": "Mo–Cl 4.04 Å", "log10_prefactor": 12.6}, {"step": "MoCl* + O* → MoOCl*", "times": "5/2", "note": "Its lowest proposed path had no saddle. Any further barrier is the height of a pose on that path over the lowest one.", "rev-vdW-DF2": [-0.3, 7.2, 8.3, 9.1], "r²SCAN+rVV10": [-0.41, 0.54, 7.3, 8.4, 9.2], "optB88-vdW": [-0.3, 0.54, 7.3, 8.4, 9.2], "RPBE": [-0.29, 7.1, 8.3, 9.1], "log10_prefactor": 13.2}, {"step": "MoOCl* + O* → MoO2Cl*", "times": "5/2", "rev-vdW-DF2": [-0.12, 0.69, 5.5, 6.7, 7.6], "r²SCAN+rVV10": [-0.15, 0.7, 5.3, 6.6, 7.6], "optB88-vdW": [-0.12, 0.68, 5.5, 6.8, 7.7], "RPBE": [-0.18, 0.81, 4.2, 5.7, 6.7], "bonds_at_the_saddle": "Mo–O 2.42 Å", "log10_prefactor": 12.8}, {"step": "MoO2Cl* → MoO2* + Cl*", "times": "5/2", "rev-vdW-DF2": [-0.09, 0.36, 9.1, 9.8, 10.2], "r²SCAN+rVV10": [0.0, 0.44, 8.3, 9.1, 9.6], "optB88-vdW": [-0.08, 0.35, 9.2, 9.8, 10.3], "RPBE": [-0.13, 0.45, 8.1, 8.9, 9.5], "bonds_at_the_saddle": "Mo–Cl 3.69 Å", "log10_prefactor": 12.9}, {"step": "MoO2* + Br* → MoO2Br*", "times": "5/2", "rev-vdW-DF2": [0.12, 3.6, 5.2, 6.4], "r²SCAN+rVV10": [0.05, 0.92, 3.2, 4.9, 6.1], "optB88-vdW": [0.12, 0.87, 3.7, 5.3, 6.4], "RPBE": [0.31, 0.91, 3.2, 4.9, 6.1], "bonds_at_the_saddle": "Mo–Br 3.27 Å", "log10_prefactor": 12.9}, {"step": "MoO2Br* + Br* → MoO2Br2*", "times": "5/2", "rev-vdW-DF2": [-0.05, 0.45, 7.8, 8.6, 9.2], "r²SCAN+rVV10": [-0.08, 0.49, 7.4, 8.3, 8.9], "optB88-vdW": [-0.06, 0.42, 8.1, 8.8, 9.4], "RPBE": [0.27, 0.53, 6.9, 7.9, 8.6], "bonds_at_the_saddle": "Mo–Br 4.01 Å", "log10_prefactor": 12.6}, {"step": "MoO2Br2* → MoO2Br2(g)", "times": "5/2", "rev-vdW-DF2": [3.38, 3.38, -16.5, -10.4, -6.2], "r²SCAN+rVV10": [3.62, 3.62, -19.1, -12.5, -8.0], "optB88-vdW": [3.34, 3.34, -16.1, -10.1, -5.9], "RPBE": [1.33, 1.33, 5.3, 7.6, 9.2], "log10_prefactor": 19.3}]}, {"dose": "H2", "sum": "21 H2(g) + 22 Cl* + 10 O* → 22 HCl(g) + 10 H2O(g)", "steps": [{"step": "H2(g) → H2*", "times": "21", "rev-vdW-DF2": [-0.38, 0.0, 5.8, 5.7, 5.7], "r²SCAN+rVV10": [-0.45, 0.0, 5.8, 5.7, 5.7], "optB88-vdW": [-0.32, 0.0, 5.8, 5.7, 5.7], "RPBE": [-0.16, 0.0, 4.8, 4.7, 4.7]}, {"step": "H2* → 2 H*", "rev-vdW-DF2": [0.2, 0.24, 10.7, 11.1, 11.3], "r²SCAN+rVV10": [0.16, 0.26, 11.1, 11.4, 11.6], "optB88-vdW": [0.27, 0.27, 9.9, 10.4, 10.7], "RPBE": [0.3, 0.3, 9.7, 10.2, 10.6], "bonds_at_the_saddle": "H–H 1.39 Å", "log10_prefactor": 13.2}, {"step": "H2* + O* → OH* + H*", "times": "20", "rev-vdW-DF2": [0.16, 0.51, 7.7, 8.6, 9.2], "r²SCAN+rVV10": [0.08, 0.5, 7.8, 8.6, 9.2], "optB88-vdW": [0.2, 0.52, 7.6, 8.5, 9.1], "RPBE": [-0.05, 0.49, 7.9, 8.7, 9.3], "bonds_at_the_saddle": "H–H 0.95 Å, H–O 1.37 Å", "log10_prefactor": 13.0}, {"step": "Cl* + H* → HCl*", "times": "22", "rev-vdW-DF2": [0.87, 0.92, 4.7, 6.5, 7.7], "r²SCAN+rVV10": [0.9, 0.96, 4.3, 6.1, 7.4], "optB88-vdW": [0.83, 5.1, 6.8, 8.0], "RPBE": [0.72, 0.74, 6.5, 8.0, 9.1], "bonds_at_the_saddle": "Cl–H 1.33 Å", "log10_prefactor": 14.6}, {"step": "HCl* → HCl(g)", "times": "22", "rev-vdW-DF2": [0.29, 0.29, 11.6, 12.0, 12.2], "r²SCAN+rVV10": [0.32, 0.32, 11.2, 11.7, 12.0], "optB88-vdW": [0.3, 0.3, 11.5, 11.9, 12.2], "RPBE": [-0.12, 0.0, 13.0, 13.1, 13.1], "log10_prefactor": 14.5}, {"step": "2 OH* → H2O* + O*", "times": "10", "rev-vdW-DF2": [0.32, 0.32, 8.4, 9.1, 9.6], "r²SCAN+rVV10": [0.36, 0.36, 8.0, 8.7, 9.3], "optB88-vdW": [0.35, 0.35, 8.1, 8.8, 9.4], "RPBE": [0.6, 0.6, 5.4, 6.6, 7.5], "bonds_at_the_saddle": "O–H 1.22 Å, H–O 1.22 Å", "log10_prefactor": 11.9}, {"step": "H2O* → H2O(g)", "times": "10", "rev-vdW-DF2": [0.6, 0.6, 9.9, 10.8, 11.4], "r²SCAN+rVV10": [0.7, 0.7, 8.9, 10.0, 10.7], "optB88-vdW": [0.6, 0.6, 9.8, 10.8, 11.4], "RPBE": [0.2, 0.2, 13.0, 13.1, 13.1], "log10_prefactor": 16.1}]}]}, "competing_reactions": {"fastest_steps_of_each_reactant_and_ligand": {"MoO2Br2*": [{"step": "MoO2Br2* → MoO2Br* + Br*", "values": "as above"}, {"step": "MoO2Br2* → MoOBr2* + O*", "rev-vdW-DF2": [0.08, 0.77, 5.3, 6.7, 7.7], "r²SCAN+rVV10": [0.15, 0.82, 4.7, 6.2, 7.3], "optB88-vdW": [0.08, 5.4, 6.8, 7.8], "RPBE": [0.0, 0.71, 5.9, 7.2, 8.1], "bonds_at_the_saddle": "Mo–O 2.70 Å", "log10_prefactor": 13.4}, {"step": "MoO2Br2* + Si* → MoO2Br* + SiBr*", "rev-vdW-DF2": [0.32, 1.0, 1.9, 3.8, 5.1], "r²SCAN+rVV10": [0.29, 0.94, 2.6, 4.3, 5.5], "optB88-vdW": [0.26, 1.01, 1.8, 3.7, 5.0], "RPBE": [-0.28, 4.4, 5.8, 6.8], "bonds_at_the_saddle": "Mo–Br 4.40 Å, Br–Si 2.31 Å", "log10_prefactor": 12.5}, {"step": "MoO2Br2* → MoO2Br2(g)", "values": "as above"}], "SiCl4*": [{"step": "SiCl4* → SiCl4(g)", "rev-vdW-DF2": [0.43, 0.43, 11.7, 12.3, 12.7], "r²SCAN+rVV10": [0.47, 0.47, 11.3, 11.9, 12.4], "optB88-vdW": [0.54, 0.54, 10.6, 11.3, 11.9], "RPBE": [-0.3, 0.0, 13.0, 13.1, 13.1], "log10_prefactor": 16.1}, {"step": "SiCl4* → SiCl3* + Cl*", "values": "as above"}], "H2*": [{"step": "H2* → H2(g)", "rev-vdW-DF2": [0.38, 0.38, 11.6, 12.2, 12.5], "r²SCAN+rVV10": [0.45, 0.45, 10.9, 11.5, 12.0], "optB88-vdW": [0.32, 0.32, 12.2, 12.6, 12.9], "RPBE": [0.16, 0.16, 13.0, 13.1, 13.1], "log10_prefactor": 15.5}, {"step": "H2* → 2 H*", "values": "as above"}, {"step": "H2* + O* → OH* + H*", "values": "as above"}]}, "the_precursor_alone": {"about": "One dose and purge of the precursor on the clean face at 400 °C, in rev-vdW-DF2's simulation.", "gases_given_off_less_taken_up_per_nm2": {"MoO2Br2(g)": -10, "MoOBr3(g)": 6.9, "SiBr4(g)": 0.027, "MoBr4(g)": 0.017}, "left_on_each_nm2": {"O*": 14, "SiO*": 0.15}, "one_of_its_routes": "MoO2Br2(g) → 1/3 Mo(s) + 2/3 MoOBr3(g) + 4/3 O*", "steps": [{"step": "MoO2Br2(g) → MoO2Br2*", "values": "as above"}, {"step": "MoO2Br2* → MoOBr2* + O*", "times": "2/3", "values": "as above"}, {"step": "MoO2Br2* → MoO2Br* + Br*", "times": "1/3", "values": "as above"}, {"step": "MoO2Br* → MoOBr* + O*", "times": "1/3", "rev-vdW-DF2": [0.16, 0.79, 4.8, 6.2, 7.3], "r²SCAN+rVV10": [0.15, 0.81, 4.6, 6.1, 7.2], "optB88-vdW": [0.14, 5.1, 6.5, 7.5], "RPBE": [0.07, 0.67, 6.1, 7.3, 8.2], "bonds_at_the_saddle": "Mo–O 2.67 Å", "log10_prefactor": 13.2}, {"step": "MoOBr* → MoO* + Br*", "times": "1/3", "rev-vdW-DF2": [0.54, 0.61, 5.9, 7.1, 7.9], "r²SCAN+rVV10": [0.69, 0.78, 4.1, 5.5, 6.5], "optB88-vdW": [0.61, 5.9, 7.0, 7.8], "RPBE": [0.66, 5.4, 6.6, 7.5], "bonds_at_the_saddle": "Mo–Br 4.08 Å", "log10_prefactor": 12.4}, {"step": "MoOBr2* + Br* → MoOBr3*", "times": "2/3", "note": "Its lowest proposed path had no saddle. Any further barrier is the height of a pose on that path over the lowest one.", "rev-vdW-DF2": [0.24, 0.27, 9.4, 9.9, 10.3], "r²SCAN+rVV10": [0.21, 0.26, 9.5, 10.0, 10.3], "optB88-vdW": [0.22, 0.22, 9.9, 10.3, 10.6], "RPBE": [0.4, 0.4, 8.0, 8.8, 9.4], "log10_prefactor": 12.3}, {"step": "MoOBr3* → MoOBr3(g)", "times": "2/3", "rev-vdW-DF2": [3.6, 3.6, -17.9, -11.4, -6.8], "r²SCAN+rVV10": [3.63, 3.63, -18.2, -11.7, -7.1], "optB88-vdW": [3.53, 3.53, -17.1, -10.7, -6.3], "RPBE": [1.49, 1.49, 4.6, 7.2, 9.0], "log10_prefactor": 20.3}, {"step": "MoO* → Mo(s) + O*, as at a kink, with no saddle by assumption", "times": "1/3", "values": "as above"}]}, "by_thermodynamics": {"about": "Each reactant's most favourable overall reaction by itself or with the film, whatever its rate, among the calculated solids and this network's gases, by rev-vdW-DF2's free energy at 300 °C.", "MoO2Br2": {"reaction": "Mo3Si(s) + MoO2Br2(g) → MoBr2(s) + SiO2(s) + 3 Mo(s)", "electronic energy, and free energy at 200, 300 and 400 °C with each gas at 1 bar, in eV": {"rev-vdW-DF2": [-3.7, -2.48, -2.25, -2.02], "r²SCAN+rVV10": [-4.28, -3.05, -2.82, -2.59], "optB88-vdW": [-4.12, -2.89, -2.66, -2.43], "RPBE": [-2.05, -0.83, -0.59, -0.36]}, "agreement": "The functionals agree on the sign at 300 °C, where they differ by up to 2.23 eV, or 107% of its mean size."}, "SiCl4": "none", "H2": "none"}, "decomposition_in_the_gas": {"method": "Single points in Gaussian bases in our DFT code, on PBE0-D3(BJ) structures, for the single steps that a search with the learned potential OrbMol-v2 found likeliest. Saddles have transition-state theory's rates, and bonds that break without one a ceiling, from rejoining at every collision. The rates are for 10 Pa of the vapour in 100 Pa of N2, and are forward ones alone, so less is lost where the products rejoin. Surfaces, chains and routes of several steps aren't counted, and can be far faster. Against 5 measured rates of silanes' and aluminium alkyls' eliminations at high pressure, the rates were off by a mean factor of 18.1 in ωB97M-V, 19.8 in PBE0-D3(BJ) and 86.0 in r²SCAN-D4. As free-energy barriers, in ωB97M-V, 8 differences between them of over 0.2 eV (0.68 on average) were 29% off, and 100% had the right sign. So ωB97M-V missed our pass mark (tenfold, with differences under 50% off and 85% right in sign). No transition metal's rate was checked, nor the slowing at low pressure. These rates aren't in the simulation.", "MoO2Br2": {"fastest_at_400_°C": "MoO2Br2 → MoO2Br + Br", "log10 of a ceiling on the calculated channels' forward rate per second at 200, 300 and 400 °C": {"ωB97M-V": [-20.3, -14.4, -10.3], "PBE0-D3(BJ)": [-22.4, -16.1, -11.7], "r²SCAN-D4": [-24.1, -17.5, -12.9], "ωB97M(2)": [-22.9, -16.5, -12.0], "CCSD(T)": [-22.0, -15.8, -11.5]}}, "SiCl4": {"fastest_at_400_°C": "SiCl4 → SiCl3 + Cl", "log10 of a ceiling on the calculated channels' forward rate per second at 200, 300 and 400 °C": {"ωB97M-V": [-33.7, -25.2, -19.3], "PBE0-D3(BJ)": [-31.8, -23.6, -18.0], "r²SCAN-D4": [-31.6, -23.5, -17.9], "ωB97M(2)": [-33.3, -24.9, -19.1], "CCSD(T)": [-32.7, -24.4, -18.6]}}, "H2": {"fastest_at_400_°C": "H2 → 2 H", "log10 of a ceiling on the calculated channels' forward rate per second at 200, 300 and 400 °C": {"ωB97M-V": [-39.8, -31.6, -25.8], "PBE0-D3(BJ)": [-38.0, -30.1, -24.5], "r²SCAN-D4": [-39.4, -31.3, -25.6], "ωB97M(2)": [-39.8, -31.6, -25.8], "CCSD(T)": [-40.2, -31.9, -26.1]}}}}, "simulated_growth": {"about": "Simulated every 25 °C. Growth is the metal's atoms a nm² in the last cycle, and counts from 0.15. It's unlimited, as in chemical vapour deposition, if it's over 30 or if a dose of the precursor by itself still deposits over a quarter as much after 200 to 1,900 s of it, on the shared steps, which lack any traps or routes that this cycle's add. That deposit may then still be changing, by tenfold or more. What one reactant deposits otherwise is named at about that share, and etching is a net loss of the metal. Such rates assume an endless supply of gas. Self-limited growth needn't be saturated, since the cycle may clear the residues that stop a reactant by itself. A window is where growth is self-limited, the metal's share of the deposit is within 9 at.% of the film's, the precursor doesn't go on depositing with its residues, and no foreign solid is named. One is named only if it's favoured at the end of every dose (in unlimited growth, of the precursor's), among the elements and the incomplete set of compounds, nearly all binary, that were calculated. The face also has to hold over one atom a nm² of each of its foreign elements, even if only in whole ligands, so a solid may be favoured within a window too. Of several, the one that gains most for each of its atoms is named, though another may be more stable. All four functionals put every checked deposition from a halide, a carbonyl or RuO4 too far uphill, by about half of its enthalpy's mean size, so a lack of growth, or etching, may be false even where they agree.", "doubt": "SiO leaves as fast as its vapour pressure in the model allows at 550 to 650 °C in rev-vdW-DF2; 575 to 650 °C in optB88-vdW; 425 °C in RPBE. That rate is an upper bound, and the pressure can be several powers of ten off, so any etching, onset or end of growth there is unsure. In rev-vdW-DF2 at 300 to 400 °C a dose converts or removes nearly all of the main solid in the one layer within reach, so with a deeper reach it might go on. Near or below the simulated amounts of O*, DFT's layers rebuild the face or react, so their saturation is unsure, and a real face may go on reacting.", "rev-vdW-DF2": {"outcomes": {"50 to 200 °C": "no growth of Mo3Si, with solid SiO2 favoured", "225 °C": "self-limited growth, off the film's composition, with solid SiO2 favoured", "250 to 275 °C": "self-limited growth, with solid SiO2 favoured", "300 °C": "self-limited growth, with solid SiO2 favoured; a dose converts or removes nearly all of the main solid within reach, so the amounts may depend on that assumed depth", "325 to 375 °C": "self-limited growth, off the film's composition, with solid SiO2 favoured; a dose converts or removes nearly all of the main solid within reach, so the amounts may depend on that assumed depth", "400 °C": "self-limited growth, with solid SiO2 favoured; a dose converts or removes nearly all of the main solid within reach, so the amounts may depend on that assumed depth", "425 to 475 °C": "self-limited growth, with solid SiO2 favoured", "500 to 550 °C": "etching", "575 to 650 °C": "etching; a dose converts or removes nearly all of the main solid within reach, so the amounts may depend on that assumed depth"}, "°C": [100, 150, 200, 250, 300, 350, 400], "Mo in a cycle": [0, 0.0055, 0.074, 0.33, 1.0, 1.6, 1.5], "Si in a cycle": [0.015, 0, 0.043, 0.12, 0.49, 0.93, 0.78], "Mo from the precursor alone": [0.0074, 0, 0, 0, -0.015, 0, 0], "still_changing_in_the_last_cycle": "100 °C", "at_200_°C_where_the_cycles_give_no_growth": {"left_on_each_nm2": {"O*": 14, "SiO*": 3.5, "SiBr3*": 1.3}, "most_limiting_step": "2 OH* → H2O* + O*, in the dose and purge of H2. Its barrier on the bare face is 0.32 eV. Made ten times faster both ways, it raises the growth a few cycles later from 0.074 to 0.28, the most of 9 tried that pile up no residue. Over the last 20 of 200 more cycles the mean growth is 0.29 with that haste, and 0.074 without."}}, "r²SCAN+rVV10": {"outcomes": {"50 to 250 °C": "no growth of Mo3Si, with solid SiO2 favoured", "275 to 300 °C": "self-limited growth, with solid SiO2 favoured", "325 °C": "self-limited growth, with solid SiO2 favoured; a dose converts or removes nearly all of the main solid within reach, so the amounts may depend on that assumed depth", "350 to 500 °C": "self-limited growth, off the film's composition, with solid SiO2 favoured; a dose converts or removes nearly all of the main solid within reach, so the amounts may depend on that assumed depth", "525 °C": "self-limited growth; a dose converts or removes nearly all of the main solid within reach, so the amounts may depend on that assumed depth", "550 to 575 °C": "self-limited growth", "600 to 650 °C": "etching"}, "°C": [100, 150, 200, 250, 300, 350, 400], "Mo in a cycle": [0, 0, 0.0086, 0.067, 0.42, 0.9, 1.9], "Si in a cycle": [0.0094, 0, 0.0075, 0.045, 0.18, 0.51, 1.2], "Mo from the precursor alone": [0, 0.021, 0, 0, 0, 0, 0], "still_changing_in_the_last_cycle": "100 to 125 °C", "at_250_°C_where_the_cycles_give_no_growth": {"left_on_each_nm2": {"O*": 15, "SiO*": 4.2, "SiBr3*": 0.85}, "most_limiting_step": "2 OH* → H2O* + O*, in the dose and purge of H2. Its barrier on the bare face is 0.36 eV. Made ten times faster both ways, it raises the growth a few cycles later from 0.067 to 0.47, the most of 8 tried that pile up no residue. Over the last 20 of 200 more cycles the mean growth is 0.47 with that haste, and 0.067 without."}}, "optB88-vdW": {"outcomes": {"50 to 275 °C": "no growth of Mo3Si, with solid SiO2 favoured", "300 to 375 °C": "self-limited growth, with solid SiO2 favoured", "400 °C": "no growth of Mo3Si, with solid SiO2 favoured", "425 to 500 °C": "etching, with solid SiO2 favoured", "525 to 650 °C": "etching; a dose converts or removes nearly all of the main solid within reach, so the amounts may depend on that assumed depth"}, "°C": [100, 150, 200, 250, 300, 350, 400], "Mo in a cycle": [0, 0, 0.012, 0.063, 0.27, 0.46, 0.11], "Si in a cycle": [0, 0, 0.007, 0.036, 0.099, 0.18, 0.034], "Mo from the precursor alone": [0.0074, 0, 0, 0, 0, 0, 0], "still_changing_in_the_last_cycle": "100 °C", "earlier_cycles_that_did_grow_where_the_last_doesn't,_if_ten_or_more": {"275 °C": 14}, "at_275_°C_where_the_cycles_give_no_growth": {"left_on_each_nm2": {"O*": 14, "SiO*": 5.0, "SiBr3*": 0.5}}}, "RPBE": {"outcomes": {"50 to 350 °C": "no growth of Mo3Si, with solid SiO2 favoured", "375 to 475 °C": "self-limited growth, off the film's composition, with solid SiO2 favoured", "500 to 525 °C": "self-limited growth, off the film's composition", "550 to 600 °C": "etching", "625 to 650 °C": "etching; a dose converts or removes nearly all of the main solid within reach, so the amounts may depend on that assumed depth"}, "°C": [100, 150, 200, 250, 300, 350, 400], "Mo in a cycle": [0, 0, 0, 0.019, 0.06, 0.13, 0.29], "Si in a cycle": [0, 0, 0, 0, 0, 0, -0.006], "Mo from the precursor alone": [0, 0, 0, 0, 0, 0, -0.029], "at_350_°C_where_the_cycles_give_no_growth": {"left_on_each_nm2": {"MoO2*": 3.9, "O*": 1.1}, "most_limiting_step": "2 OH* → H2O* + O*, in the dose and purge of H2. Its barrier on the bare face is 0.60 eV. Made ten times faster both ways, it raises the growth a few cycles later from 0.13 to 0.39, the most of 8 tried that pile up no residue. Over the last 20 of 200 more cycles the mean growth is 0.39 with that haste, and 0.13 without."}}, "rev-vdW-DF2, if every adsorbate crowds every other": {"50 to 275 °C": "no growth of Mo3Si, with solid SiO2 favoured", "300 to 375 °C": "self-limited growth, off the film's composition, with solid SiO2 favoured", "400 to 600 °C": "self-limited growth, off the film's composition", "625 to 650 °C": "etching; a dose converts or removes nearly all of the main solid within reach, so the amounts may depend on that assumed depth"}, "rev-vdW-DF2, if a metal atom can join or leave the film with one halogen, as at a kink": {"50 to 200 °C": "no growth of Mo3Si, with solid SiO2 favoured", "225 to 275 °C": "self-limited growth, with solid SiO2 favoured", "300 °C": "self-limited growth, with solid SiO2 favoured; a dose converts or removes nearly all of the main solid within reach, so the amounts may depend on that assumed depth", "325 to 400 °C": "self-limited growth, off the film's composition, with solid SiO2 favoured; a dose converts or removes nearly all of the main solid within reach, so the amounts may depend on that assumed depth", "425 to 475 °C": "self-limited growth, with solid SiO2 favoured", "500 to 550 °C": "etching", "575 to 650 °C": "etching; a dose converts or removes nearly all of the main solid within reach, so the amounts may depend on that assumed depth"}}, "one_simulated_cycle": {"about": "Cycle 43 of rev-vdW-DF2's simulation at 325 °C, on each nm². Only the largest amounts are given.", "doses": [{"dose": "MoO2Br2", "gases_given_off_less_taken_up": {"MoO2Br2(g)": -2.7, "MoOBr3(g)": 0.47}, "left_after_its_purge": {"O*": 14, "SiBr3*": 1.3, "SiO*": 1.1}, "change_in_solids": {"Mo3Si(s)": 3.8, "Mo5Si3(s)": -1.8, "MoSi2(s)": -0.062, "Mo(s)": 0.052}}, {"dose": "SiCl4", "gases_given_off_less_taken_up": {"SiCl4(g)": -2.3, "SiBr2Cl2(g)": 0.93, "MoO2Br2(g)": 0.45, "MoO2Cl2(g)": 0.4, "SiBr3Cl(g)": 0.33, "SiBrCl3(g)": 0.13, "SiBr2(g)": 0.022}, "left_after_its_purge": {"O*": 13, "Cl*": 5.6, "SiO*": 0.75}, "change_in_solids": {"Mo3Si(s)": -3.7, "Mo5Si3(s)": 2.1, "Mo(s)": -0.049}}, {"dose": "H2", "gases_given_off_less_taken_up": {"H2(g)": -6.0, "HCl(g)": 5.7, "H2O(g)": 3.2}, "left_after_its_purge": {"O*": 10, "Si*": 0.37, "SiO*": 0.24}, "change_in_solids": {"Mo3Si(s)": -0.081, "MoSi2(s)": 0.054, "Mo5Si3(s)": 0.041}}]}, "simulated_window_up_to_400_°C": {"rev-vdW-DF2": "none", "r²SCAN+rVV10": "none", "optB88-vdW": "none", "RPBE": "none", "agreement": "No functional has one.", "rev-vdW-DF2, if every adsorbate crowds every other": "none", "rev-vdW-DF2, if the steps whose tops weren't found have no barrier": "none", "rev-vdW-DF2, if a metal atom can join or leave the film with one halogen, as at a kink": "none", "self-limited growth, without the window's other conditions": {"rev-vdW-DF2": "225 to 400 °C", "r²SCAN+rVV10": "275 to 400 °C", "optB88-vdW": "300 to 375 °C", "RPBE": "375 to 400 °C"}}}